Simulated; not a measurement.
{"property": "XPS core-level shifts at a defect", "host": "zinc-blende InP", "formula": "InP", "space_group": "F-43m", "defect": "a vacancy of In", "symbol": "v_In(-3)", "charge": -3, "series": ["Core-level shifts of the host's atoms around native defects in zinc-blende InP"], "method": "Every value is calculated by DFT, and not measured, in the plane-wave PAW program VASP 6.6.1. The cell has 216 sites, on a lattice from r²SCAN in our DFT code, with one mean-value k-point, a cutoff of 320 eV and the PAW files In and P_GW. The In that gets a hole has In_d instead, whose d shell is in the valence, both with the hole and without, but not in the relaxation or the table of atoms. The start is the lowest state of this charge in an earlier search of many sites, shapes and spins, in r²SCAN and HSE06. Its relaxation is in the meta-GGA r²SCAN, as a closed shell. That state's bonds, charges and core levels are used to choose at most three atoms, within 5.5 Å of the defect. On that structure, r²SCAN, the screened hybrid HSE06 and the GGA PBEsol give each one's binding energy as the difference of two total energies (ΔSCF), without and with a whole core hole. Its electron leaves the cell, the valence electrons relax, and the atoms and the other core electrons are held. The hole has no spin, and there is no spin–orbit coupling. Such an energy holds a constant of the PAW file, so only its shift is given, from a reference in the same supercell. Our own code aligns each cell with the perfect one by its far atoms' core levels, and takes out the potential of a charged defect's images, as Kumagai and Oba's point charges (Phys. Rev. B 89, 195205) in the crystal's calculated static permittivity. Bader charges are from critic2, with the smooth valence density summed in the whole density's basins, so they can differ from all-electron ones. The warm-ups start from neutral atoms' density, which in a charged cell draws a harmless warning from VASP's mixer (BRMIX).", "definitions": "A positive shift is to a higher binding energy. It's that between two peaks of one sample, with one Fermi level, in the limit of few defects. A defect that moves the Fermi level also moves all the peaks together, which isn't counted. A charged defect's own potential is counted, with no screening by free carriers or by a nearby defect of the other sign. The initial-state part is from the Kohn–Sham core level in the ground state, and the screening part is the rest, which is negative where the electrons screen the hole better than at the reference. The final state is the one that an SCF with a closed shell reached, and there are no satellites, widths or intensities. Few atoms lie beside a dilute defect, so a shift doesn't show that its peak could be seen. A small v is a vacancy.", "lab_check": "This method missed its lab check, whose mark was a mean miss of 25%. On 36 shifts of a host's atom with one or two known bonds changed, r²SCAN's mean miss was 0.63 eV, or 56% of the measured shifts' mean size (59% in HSE06 and 52% in PBEsol). Of the 34 that were measured at 0.3 eV or more, it gave 33 the right sign and 1 almost no shift, but it gave the smaller shift of Si–H in silicon the wrong sign. All are lines of O, C, Si, Ge or As, so no metal's line was checked, and none was measured at a lone defect in a bulk crystal. They are of the same bond at a surface, at an interface or in a film, where its strain, screening and charge differ. Our shift was too large in 13 of the 14 where our defect was charged (mostly O–H), and too small in 15 of the 22 where it was neutral. On 6 shifts between two forms of a guest, mostly in heavily doped or implanted samples, r²SCAN's mean miss was 2.55 eV (89%), with every sign right. Most of that miss is from two shifts in SiO₂ between forms of opposite charge, which it made about 2.5 times too large.", "known_error": "In our tests in r²SCAN, a cell about twice as large moved 35 shifts at 16 charged defects by a mean 0.02 eV (1.5% of their mean size) and at most 0.08, and 12 shifts at 6 neutral ones by a mean 0.04 eV (6%) and at most 0.15, at a deep defect in silicon. A cutoff of 600 eV with harder PAW files for the light elements moved 20 shifts by a mean 0.01 eV (0.7%). Like atoms' core levels in the perfect cells differ by up to 0.04 eV, and mostly by under 0.01, so a shift of under 0.1 eV means little. Searching 61 defects again, with three times the random moves, found a lower state at 7 of their 183 stable charges (4%).", "notes": ["With one k-point, atoms that should be alike beside a deep defect in silicon can differ in their places and shifts, and the most shifted of them is the one given. This host's narrow gap probably gives it the same error.", "In our tests on a few gas molecules, the frozen core of this PAW file for P made P 2p shifts about 8% larger than all-electron ΔSCF's in PySCF."], "lines": [{"line": "P 2p", "atom": "P1", "which": "the P whose bonds the defect changes most, or one of several such, which is on or near a site of its own, 2.2 Å from the nearest part of the defect", "neighbours_in_r²SCAN": "3 In at 2.53 Å", "Bader_charge_in_r²SCAN_e": -0.65, "against": "the line of P in the perfect crystal", "shift_eV": {"r²SCAN": -1.23, "HSE06": -1.26, "PBEsol": -1.12}, "agreement_between_methods": "The three methods agree on the sign. They span 0.14 eV, or 12% of their mean size.", "parts_in_r²SCAN_eV": {"initial_state": -1.19, "screening": -0.04}, "alignment_and_images_included_in_r²SCAN_eV": -0.56, "reference_sites_in_r²SCAN": [{"neighbours": "4 In at 2.56 Å", "Bader_charge_e": -0.82}]}, {"line": "In 3d", "atom": "In14", "which": "of the In at and around the defect, the one with the largest initial-state shift, which is on or near a site of its own, 4.0 Å from the nearest part of the defect", "neighbours_in_r²SCAN": "4 P at 2.52 to 2.60 Å", "Bader_charge_in_r²SCAN_e": 0.79, "against": "the line of In in the perfect crystal", "shift_eV": {"r²SCAN": -0.86, "HSE06": -0.88, "PBEsol": -0.81}, "agreement_between_methods": "The three methods agree on the sign. They span 0.07 eV, or 8% of their mean size.", "parts_in_r²SCAN_eV": {"initial_state": -0.85, "screening": -0.01}, "alignment_and_images_included_in_r²SCAN_eV": -0.55, "reference_sites_in_r²SCAN": [{"neighbours": "4 P at 2.56 Å", "Bader_charge_e": 0.82}]}], "structure_in_r²SCAN": {"shape": "A 4-fold site of In is empty.", "largest_force_eV_per_Å": 0.02, "triplet_above_the_closed_shell_at_this_structure_and_k_point_eV": 1.46, "nearest_and_most_shifted_atoms": {"columns": "atom, x, y and z (Å from the defect's middle), Bader charge (e), and initial-state shift (eV; In 3d and P 2p) from its own site in the perfect crystal, or for one of the defect's own atoms from its reference. The initial-state shifts of In are rough here, with the d shell frozen, which has moved them by up to 0.6 eV, or more than their size", "rows": ["P1 -1.267 1.267 -1.267 -0.65 -1.19", "P2 1.272 1.280 1.272 -0.66 -1.21", "P3 -1.280 -1.272 1.273 -0.66 -1.21", "P4 1.274 -1.273 -1.281 -0.66 -1.21", "In5 -0.092 2.848 -2.848 +0.79 -0.81", "In6 -2.848 0.092 -2.848 +0.79 -0.81", "In7 -2.848 2.849 -0.092 +0.79 -0.81", "In8 2.849 0.098 2.849 +0.79 -0.81", "In9 -0.098 -2.850 2.850 +0.79 -0.81", "In10 2.851 -2.850 -0.098 +0.79 -0.81", "In11 0.094 2.854 2.853 +0.79 -0.82", "In12 2.854 2.854 0.094 +0.79 -0.82", "In13 -2.854 -2.854 0.095 +0.79 -0.82", "In14 -2.854 -0.095 2.854 +0.79 -0.82", "In15 0.096 -2.854 -2.855 +0.79 -0.82", "In16 2.855 -0.095 -2.855 +0.79 -0.82"]}, "primitive_cell_Å": ["2.9534 -2.9534 0.0000", "-2.9534 0.0000 -2.9533", "2.9534 2.9534 0.0000"], "supercell_matrix": [[-3, -6, -3], [-3, 0, 3], [-3, 0, -3]], "nearest_image_Å": 17.7}, "run_times": ["r²SCAN relaxation in VASP, with core levels and a triplet's single point (215 atoms): 1,456 s on 16 vCPUs (AMD EPYC).", "r²SCAN relaxation of the perfect cell in VASP, with core levels (216 atoms): 286 s on 16 vCPUs (Intel Xeon).", "r²SCAN single point in VASP, and its Bader charges in critic2, 2 runs (215 to 216 atoms): 446 to 512 s each on 16 vCPUs (AMD EPYC).", "r²SCAN single points without a core hole and with each, in VASP, from a semilocal warm-up, 4 runs (215 to 216 atoms): 510 to 1,388 s each on 16 vCPUs (AMD EPYC, Intel Xeon).", "HSE06 single point without a core hole, in VASP, from a semilocal warm-up, 4 runs (215 to 216 atoms): 1,929 to 2,700 s each on 16 vCPUs (AMD EPYC, Intel Xeon).", "HSE06 single point with a core hole, in VASP, from a semilocal warm-up, 4 runs (215 to 216 atoms): 1,853 to 2,738 s each on 16 vCPUs (AMD EPYC, Intel Xeon).", "PBEsol single points without a core hole and with each, in VASP, from a semilocal warm-up, 4 runs (215 to 216 atoms): 291 to 674 s each on 16 vCPUs (AMD EPYC, Intel Xeon).", "PBEsol single point without a core hole, in VASP, from a semilocal warm-up (216 atoms): 126 s on 16 vCPUs (Intel Xeon)."]}